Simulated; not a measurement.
{"formula": "Ca7Pt2Au2", "space_group": "Imm2", "property": "Mössbauer parameters", "of": {"nucleus": "197Au"}, "method": {"name": "r²SCAN", "program": "dft", "known_error": "Those of linear gold(I) were 11 to 38% too small, and those of square-planar gold(III) up to 1.9 mm/s off, most of all where the measured one is near zero."}, "notes": ["Spin–orbit coupling is left out, which can move the gradients at and beside Pt and Au. In our tests it moved some heavy elements' by next to nothing, and Bi's in Bi₂Se₃ by over half.", "The line was fitted to shifts from −1.47 to +2.45 mm/s, so one outside that range may be further off."], "caution": "Some of these results are doubtful; see the notes after them.", "structure": {"cell": {"a": 4.185, "b": 15.203, "c": 9.377}, "sites": [["Ca", "2a", 0, 0, 0], ["Ca", "4d", 0, 0.1183, 0.4078], ["Ca", "4d", 0, 0.3143, 0.6187], ["Ca", "4d", 0, 0.3599, 0.2415], ["Pt", "4d", 0, 0.2375, 0.9193], ["Au", "2a", 0, 0, 0.6716], ["Au", "2b", 0, 0.5, 0.7353]], "relaxed_in": "r²SCAN", "starting_structure": "a calculated one from the Alexandria database"}, "values": {"sites": {"Au1": {"isomer_shift_mm_per_s": null, "quadrupole_splitting_mm_per_s": -0.27, "Vzz_1e21_V_per_m2": -2.55, "asymmetry": 0.1, "Vzz_axis": "along b"}, "Au2": {"isomer_shift_mm_per_s": null, "quadrupole_splitting_mm_per_s": -0.45, "Vzz_1e21_V_per_m2": -4.17, "asymmetry": 0.26, "Vzz_axis": "along a"}}}, "ground_state": {"method": "r²SCAN", "program": "dft", "energy_above_hull_meV_per_atom": 22, "magnetic_order": "none"}, "notes_on_the_results": {"notes": ["The parameters are for atoms at rest. Velocities are for the γ ray of 77.3 keV. The splitting has the sign of eQVzz, for the ground level's tabulated quadrupole moment Q of +547 mb (Stone, IAEA, INDC(NDS)-0833, 2021). A site's number counts its element's sites in the structure's order.", "At Au1 the isomer shift comes out as +8.21 mm/s.", "At Au1, a coarser mesh of k-points changes the quadrupole splitting by 0.02 mm/s.", "At Au2 the isomer shift comes out as +7.66 mm/s.", "At Au2, a coarser mesh of k-points changes the quadrupole splitting by 0.05 mm/s.", "By Löwdin's projections in the DFT code, Au1's d orbitals hold 9.71 electrons, and dxy + dx²−y² − (dxz + dyz)/2 − dz² is +0.01, with z along the axis of Vzz; Au2's d orbitals hold 9.70 electrons, and dxy + dx²−y² − (dxz + dyz)/2 − dz² is 0.00, with z along the axis of Vzz. These counts move charge from anions to cations, so they compare only between sites with like neighbours, and to about 0.03 electron. A positive imbalance makes Vzz more positive, but uneven p orbitals, which aren't counted, often outweigh it.", "The isomer shift is against a source in Pt, from the density at the nucleus by a straight line that is fitted to the measured shifts of 12 sites. It misses those by nearly a fifth of their range, so the shift isn't given as a value."]}, "run_times": {"this_property": ["r²SCAN single point with electric field gradients (11 atoms, 675 k-points): 3.1 min on 4 vCPUs (Intel Xeon).", "r²SCAN single point with electric field gradients on a coarser k-mesh as a check (11 atoms, 288 k-points): 33 s on 4 vCPUs (Intel Xeon).", "r²SCAN single point (11 atoms, 288 k-points): 53 s on 4 vCPUs (AMD EPYC).", "Together these used 18 vCPU-minutes."]}}